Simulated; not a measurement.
{"formula": "YFe3Si2", "space_group": "P6_3/mmc", "property": "magnetocrystalline anisotropy and orbital moments", "method": {"name": "r²SCAN with spin–orbit coupling, in the projected form, by second variation, summed by tetrahedra", "program": "dft", "known_error": "On 20 ferromagnetic metals in our tests, given their measured structures and orders, it had the measured easy direction for 16 and the anisotropy constant within a factor of two for 10, but another order can reverse its sign. r²SCAN has no unique form for spins that can tilt. On 60 random magnets with small cells, in the DFT code but with smearing, older PAW data and coarser k-meshes, the spin–orbit part in its multicollinear form, which we trust less, differed from the projected form's by a median of 21%, and had the other sign for 6. In the projected form, second variation came within 10% of self-consistent runs for 56 of the 58 of those that had both."}, "notes": ["The anisotropy is for 0 K, and includes the dipolar energy. We haven't tested the orbital moments against measurements.", "An element's sites are numbered as they come in the structure.", "The remaining notes are on the crystal's structure and ground state.", "r²SCAN can give a metal moments that are too large, or that the real one lacks, and can choose the wrong order."], "structure": {"cell": {"a": 3.954, "c": 13.267}, "sites": [["Y", "2b", 0, 0, 0.25], ["Fe", "2a", 0, 0, 0], ["Fe", "4f", "1/3", "2/3", 0.0703], ["Si", "4f", "1/3", "2/3", 0.6059]], "relaxed_in": "r²SCAN", "starting_structure": "a calculated one from the Alexandria database"}, "values": {"anisotropy_constant_MJ_per_m3": -0.61, "anisotropy_energy_meV_per_magnetic_atom": -0.11, "easy_plane_at_right_angles_to": "c", "direction_is_clear_of_the_k_point_error": true, "field_that_turns_it_out_of_the_plane_T": 2.0, "spin_magnetisation_T": 0.77, "orbital_moments_μB": {"spins along c": {"Y": -0.005, "Fe1": 0.043, "Fe2": 0.039}, "spins along a": {"Y": -0.016, "Fe1": 0.044, "Fe2": 0.051}}}, "ground_state": {"method": "r²SCAN", "program": "dft", "energy_above_hull_meV_per_atom": 0, "magnetic_order": "ferromagnetic"}, "notes_on_the_results": {"notes": ["Spin–orbit coupling is added to the collinear state by second variation. In r²SCAN the spin moments within atomic spheres are Y −0.10, Fe1 2.77, Fe2 1.79, Si −0.05 μB.", "The spins lie in the plane at right angles to c. Along c they cost 0.113 meV per magnetic atom more, so K = −0.61 MJ/m³, to within about 0.01 from the k-points and how they are summed.", "In meV per magnetic atom, the energy along a less that along c is made of −0.061 from spin–orbit coupling in second variation with smearing, −0.004 from removing the smearing and −0.048 from the dipolar fields between the atoms (without a sample's shape). Half the change in each element's spin–orbit energy is Y −0.020, Fe −0.041, Si +0.001. That splits what two elements cause together equally between them, and would add up to the first part if second order were exact.", "Orbital moments are means over a site's atoms, projected on orthogonalised (Löwdin) atomic orbitals, in second variation, and positive where parallel to the atom's spin.", "As a magnet it has no easy axis, and so no magnetic hardness.", "The dipolar part is summed over the spin density of the run without spin–orbit coupling. It leaves out each atom's field on itself, taking an atom to be all the points that lie nearest to it. With touching spheres as the atoms, it would be −0.049 meV per magnetic atom, in place of −0.048.", "In its projected form, r²SCAN sees the spin density only along the direction that is being tested, so a tilt of the spins away from that direction has no exchange field.", "The finest k-mesh has 2,400 points. The directions' energies are summed on it by tetrahedra, which have no smearing but converge more slowly with the k-mesh. The density, the spin and orbital moments and the elements' shares have a Gaussian smearing of 0.1 eV. The PAW data and the cutoff, of 561 eV, are the defaults of the DFT code."]}, "run_times": {"this_property": ["r²SCAN single point (12 atoms, 300 k-points, spin-polarised): 25 s on 4 vCPUs (Intel Xeon).", "NumPy and SciPy, dipolar sum over the spin density: 9 s on 4 vCPUs (Intel Xeon).", "r²SCAN single point with force-theorem magnetic anisotropy, continued from the converged state (12 atoms, 300 k-points, 2,400-point k-mesh for the non-self-consistent bands, spin-polarised): 3.2 min on 4 vCPUs (Intel Xeon).", "Together these used 15 vCPU-minutes."]}}